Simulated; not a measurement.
{"formula": "Sr2Rh3Ge5", "space_group": "Ibam", "property": "plasma frequency and Fermi velocity", "method": {"name": "r²SCAN", "program": "The DFT code and BoltzTraP2 26.3.1", "known_error": "In our tests on 28 metals, its plasma frequencies missed the measured ones by 13% in the median and were mostly too high, most of all in the magnets Fe and FeSn, at 1.7 and 2.6 times the measured."}, "notes": ["BoltzTraP2 interpolated the bands from 1976 irreducible k-points. The sums over the Fermi surface are at 300 K, without spin–orbit coupling. The plasma frequency is Drude's, unscreened. All electrons are taken to have one mean free path λ, which isn't calculated. Correlations that make electrons heavier are left out."], "structure": {"cell": {"a": 10.169, "b": 12.495, "c": 5.949}, "sites": [["Sr", "8j", 0.2313, 0.3651, 0], ["Rh", "4a", 0, 0, 0.25], ["Rh", "8j", 0.0997, 0.6394, 0], ["Ge", "4b", 0.5, 0, 0.25], ["Ge", "8g", 0, 0.2184, 0.25], ["Ge", "8j", 0.1608, 0.0991, 0]], "relaxed_in": "r²SCAN", "starting_structure": "a calculated one from the Alexandria database"}, "values": {"plasma_frequency_eV": 2.5, "rms_fermi_velocity_1e5_m_per_s": 3.28, "resistivity_times_mean_free_path_1e-16_ohm_m2": 28.4, "lowest_plasma_frequency_eV": 2.31, "highest_plasma_frequency_eV": 2.79, "resistivity_times_mean_free_path_along_best_axis_1e-16_ohm_m2": 22.8, "resistivity_times_mean_free_path_along_worst_axis_1e-16_ohm_m2": 33.2}, "ground_state": {"method": "r²SCAN", "program": "dft", "energy_above_hull_meV_per_atom": 48, "magnetic_order": "none"}, "notes_on_the_results": {"notes": ["The plasma frequency is 2.79 eV along b, 2.36 along a and 2.31 along c, with a root mean square of 2.50. On their own k-mesh, these sums have 0.42 states per eV and atom at the Fermi level.", "The resistivity times λ is 22.8 × 10⁻¹⁶ Ω m² along b, 31.3 along c and 33.2 along a, with a harmonic mean of 28.4."]}, "run_times": {"this_property": ["r²SCAN single point with band energies, 11 runs (20 atoms, 144 k-points): from 19 s (bands at 51 k-points) to 3.4 min (bands at 698 k-points) on 16 vCPUs, summing to 17 min.", "BoltzTraP2, band interpolation and Boltzmann transport, 5 runs (20 atoms, 8 bands): from 3 s (51 irreducible k-points) to 18 s (1,976 irreducible k-points) on 4 vCPUs (Intel Xeon), summing to 31 s.", "Together these used 4.5 vCPU-hours."]}}